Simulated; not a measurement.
{"formula": "KYMgBr6", "space_group": "P-31c", "property": "refractive index and optical absorption", "method": {"name": "r²SCAN+rVV10 by independent particles, moved to HSE06's gap, without excitons, local fields, phonons or spin–orbit coupling", "program": "dft", "known_error": "In our tests on 54 crystals with direct gaps over 1.2 eV, it missed the refractive index measured below the gap by 3% on average, while Abbe numbers were about a quarter too high, and absorption near the edge was often only half the measured."}, "notes": ["The onsets rest on HSE06's gap, which is too narrow in such halides, and leave out excitons, which lower a real edge and so take back part of that error. In our tests on five, that gap lay from 1.5 eV under the measured edge of absorption to 0.3 above it.", "The remaining notes are on the crystal's structure and ground state.", "The gap of a halide in r²SCAN+rVV10 is typically 25 to 35% too narrow, by our tests."], "caution": "Some of these results are doubtful; see the notes after them.", "structure": {"cell": {"a": 7.066, "c": 13.837}, "sites": [["K", "2b", 0, 0, 0], ["Y", "2c", "1/3", "2/3", 0.25], ["Mg", "2d", "2/3", "1/3", 0.25], ["Br", "12i", 0.0123, 0.3757, 0.6363]], "relaxed_in": "r²SCAN+rVV10", "starting_structure": "a calculated one from the Alexandria database"}, "values": {"refractive_index_at_long_wavelengths": 1.76, "electronic_permittivity": 3.09, "refractive_index_at_589_nm": 1.79, "refractive_index_at_589_nm_by_polarisation": {"across c": 1.8, "along c": 1.78}, "birefringence_at_long_wavelengths": 0.019, "birefringence_at_589_nm": 0.022, "abbe_number": 32, "onset_of_direct_absorption_at_1_per_μm_eV": 5.62, "onset_above_band_gap_eV": 0.11, "onset_of_direct_absorption_at_10_per_μm_eV": 5.69, "direct_absorption_at_589_nm_per_μm": 0, "efficiency_of_an_ideal_solar_cell_0.5_μm_thick_by_direct_absorption_percent": 0.0}, "ground_state": {"method": "r²SCAN+rVV10", "program": "dft", "energy_above_hull_meV_per_atom": 21, "magnetic_order": "none"}, "notes_on_the_results": {"notes": ["Every transition is moved up by 0.75 eV, which makes the least direct gap 5.55 eV, as in HSE06. The band gap in HSE06 is 5.51 eV, and without phonons nothing is absorbed between the two.", "The transition across r²SCAN+rVV10's least direct gap, at Γ, is forbidden or nearly so: its Kane energy 2|p|²/m is under 0.01 eV. The first transition at that point whose mean Kane energy is 1 eV or more lies 0.10 eV higher.", "The polarisations' onsets lie close together: their spread, from where one reaches 1 per μm to where all do, is 0.02 eV.", "Up to 13 eV, the mean ε₂, smoothed by 0.1 eV, has peaks of 3.4 at 6.1 eV, 4.4 at 8.1 eV and 4.9 at 9.6 eV.", "Spin–orbit coupling, which is left out, narrows the least direct gap by 0.16 eV, and may move the onsets by as much."]}, "run_times": {"this_property": ["HSE06 single point with band energies (18 atoms, 12 k-points, bands at 4 k-points): 37 s on 16 vCPUs (Intel Xeon).", "r²SCAN+rVV10 single point with independent-particle optics (18 atoms, 32 k-points, 185 bands, k·p interpolation between the k-points): 67 s on 4 vCPUs (AMD EPYC).", "r²SCAN+rVV10 single point with independent-particle optics (18 atoms, 32 k-points, 1 k-point for the optics, 66 empty bands): 64 s on 4 vCPUs (Intel Xeon).", "Together these used 19 vCPU-minutes."]}}